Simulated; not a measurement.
{"formula": "Y4RhSe2", "space_group": "Cmcm", "property": "electric field gradients and quadrupole couplings", "method": {"name": "r²SCAN+rVV10", "program": "dft", "known_error": "These runs use the DFT code's usual PAW data, as the ground state did."}, "notes": ["The gradients are for atoms at rest. Vzz is the tensor's principal value of largest size. A site's number counts its element's sites in the structure's order.", "The gradients are those of the magnetic state, whose order, uneven filling of the orbitals or slight distortion can give a site a gradient or an asymmetry that the structure's symmetry forbids. Where it makes a site's atoms differ, the largest is given."], "caution": "Some of these results are doubtful; see the notes after them.", "values": {"sites": {"Y1": {"Vzz_1e21_V_per_m2": -1.19, "asymmetry": 0.09}, "Y2": {"Vzz_1e21_V_per_m2": 1.52, "asymmetry": 0.38}, "Y3": {"Vzz_1e21_V_per_m2": 4.64, "asymmetry": 0.54}, "Rh": {"Vzz_1e21_V_per_m2": -13.1, "asymmetry": 0.66, "Vzz_axis": "along c"}, "Se": {"Vzz_1e21_V_per_m2": -1.51, "asymmetry": 0.9}}}, "structure": {"cell": {"a": 3.833, "b": 13.117, "c": 14.036}, "sites": [["Y", "4a", 0, 0, 0], ["Y", "4c", 0, 0.4522, 0.25], ["Y", "8f", 0, 0.2922, 0.63], ["Rh", "4c", 0, 0.1043, 0.25], ["Se", "8f", 0, 0.3584, 0.0642]], "relaxed_in": "r²SCAN+rVV10", "starting_structure": "a calculated one from the Alexandria database"}, "ground_state": {"method": "r²SCAN+rVV10", "program": "dft", "energy_above_hull_meV_per_atom": 52, "magnetic_order": "ferromagnetic", "kind_of_order_is_decided_in_this_method": false}, "notes_on_the_results": {"notes": ["At Y1, Y2, Y3 and Se, a coarser mesh of k-points may change the gradient by up to a quarter, or by 0.04 × 10²¹ V/m² where it is small.", "Where the asymmetry is near 1, Vzz's sign and axis say little.", "The remaining notes are on the crystal's structure and ground state.", "The magnetic order is undecided, since the lowest states are too close to rank with confidence. DFT often gives a metal weak moments that the real one lacks, so this one's may not be real."]}, "run_times": {"this_property": ["r²SCAN+rVV10 single point with electric field gradients (14 atoms, 576 k-points, spin-polarised): 3.1 min on 16 vCPUs (Intel Xeon).", "r²SCAN+rVV10 single point with electric field gradients on a coarser k-mesh as a check (14 atoms, 324 k-points, spin-polarised): 2.4 min on 16 vCPUs (Intel Xeon).", "Together these used 89 vCPU-minutes."]}}